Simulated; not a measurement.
{"formula": "Ho5CoSb2", "space_group": "Pnma", "property": "Bader charges", "method": {"name": "r²SCAN+rVV10, with Bader's analysis of the density", "program": "our DFT code", "known_error": "In our tests on ten compounds of lanthanides with 4f in the core, our DFT code's charge on the lanthanide was 0.03 to 0.08 e higher than VASP's, and no other element's differed by more."}, "notes": ["Sites are numbered by element in the order of the structure's list, and are given only where an element's atoms differ by 0.05 e or more.", "A Bader charge is not an oxidation state: in a salt it's usually smaller, and in an alloy it also counts how the atoms share the space.", "Our own script averages the atoms' charges, and gives any maximum of the density on a bond between two like atoms of a non-metal or metalloid to those atoms.", "The values leave out spin–orbit coupling.", "The remaining notes are on the crystal's structure and ground state.", "Ho is calculated as trivalent, with its 4f electrons held in the core, so their moment and levels are left out. Its PAW file is pslibrary's, regenerated with an added f projector that was set by agreement with VASP.", "r²SCAN+rVV10 can give a metal moments that are too large, or that the real one lacks, and can choose the wrong order."], "caution": "Some of these results are doubtful; see the notes after them.", "structure": {"cell": {"a": 12.01, "b": 8.67, "c": 7.78}, "sites": [["Ho", "4c", 0.002, 0.25, 0.0484], ["Ho", "4c", 0.1935, 0.25, 0.6244], ["Ho", "4c", 0.2965, 0.25, 0.1555], ["Ho", "8d", 0.065, 0.5358, 0.3224], ["Co", "4c", 0.01, 0.25, 0.4345], ["Sb", "8d", 0.1726, 0.0078, 0.9306]], "relaxed_in": "r²SCAN+rVV10", "starting_structure": "a calculated one from the Materials Project"}, "values": {"mean_charges_e": null}, "ground_state": {"method": "r²SCAN+rVV10", "program": "our DFT code", "energy_above_hull_meV_per_atom": 0, "magnetic_order_without_4f_moments": "ferromagnetic", "kind_of_order_is_decided_in_this_method": false}, "notes_on_the_results": {"notes": ["A run for this analysis departs from the ground state's: a moment differs by 0.56 μB. So one of the two isn't converged, or they are in different states. For that reason its figures, which follow, don't count as the crystal's values.", "Bader charges, in e, as each element's mean: Ho +1.24, Co −2.37 and Sb −1.91.", "Where an element's atoms differ, their charges by site are: Ho1 +1.18, Ho2 +1.35, Ho3 +1.40 and Ho4 +1.13.", "The atoms' regions have mean volumes, in Å³, of: Ho 19.7, Co 28.9 and Sb 37.7.", "The remaining notes are on the crystal's structure and ground state.", "The magnetic order is undecided, since the lowest states are too close to rank with confidence."]}, "run_times": {"this_property": ["Our DFT code, r²SCAN+rVV10 single point with Bader charges, 2 runs (32 atoms, 120 k-points, spin-polarised): 7.7 to 8.1 min each on 16 vCPUs (AMD EPYC)."]}}